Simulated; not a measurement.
{"formula": "Mg3Pd7P2", "space_group": "Cmmm", "property": "orbital make-up of the electronic states", "method": {"name": "r²SCAN, with Löwdin's projections of the states", "program": "our DFT code", "known_error": "In our tests on 61 crystals, our DFT code and VASP agreed within 0.05 eV on a centre and 1 point on a share nine times in ten, but another choice of orbitals often changes a share by 10 to 60% of itself, and typically moves a centre by 0.1 eV, or by 0.3 for an early metal's d and 0.7 for a metal's p."}, "notes": ["Our DFT code projects the states on free atoms' orbitals, made orthogonal by Löwdin's method, and our own script averages over energy, so counts and shares are approximate.", "A shell's centre is the mean energy of the middle 80% of its filled states, over all its element's atoms, and its marks are the means around their 10% and 90% points. Its count includes its share of the bonds, so a formally empty shell has one too.", "Energies are from the Fermi level, and states are counted down to −12 eV, or −17 for P 3p. A shell may have gaps between its marks, so its centre is a mean and needn't be a level. Weight in a distant band can pull a mark far out, and the centre too.", "Densities of states are of both spins, and are converged to about 5%, except beside narrow peaks and in dips. Those at the Fermi level are averaged over about 0.1 eV, so beside a steep edge they take in its tail.", "The rest of the states lies in shells that aren't named, such as most elements' outer s, or in no orbital, as between the atoms. Most metals' empty p shells aren't projected on, so their neighbours' counts and shares take in part of that weight."], "values": {"filled_shells": {"Pd 4d": {"electrons_per_atom": 9.3, "centre_eV": -3.38, "lower_mark_eV": -5.4, "upper_mark_eV": -1.7}, "P 3p": {"electrons_per_atom": 3.7, "centre_eV": -4.8, "lower_mark_eV": -6.7, "upper_mark_eV": -0.8}}, "states_at_the_fermi_level_per_eV_per_atom": 0.35, "mean_states_per_eV_per_atom_in_ranges_from_the_fermi_level": {"−1.5 to 0 eV": 0.46, "−0.3 to 0 eV": 0.35, "0 to 0.3 eV": 0.34, "0 to 1.5 eV": 0.32}, "shares_at_the_fermi_level_percent": {"Pd 4d": 39, "P 3p": 26, "the rest": 35}, "states_at_the_fermi_level_per_eV_per_atom_of_its_element": {"Pd 4d": 0.23, "P 3p": 0.56}}, "structure": {"cell": {"a": 3.965, "b": 25.605, "c": 3.851}, "sites": [["Mg", "2a", 0, 0, 0], ["Mg", "4i", 0, 0.1906, 0], ["Pd", "2c", 0.5, 0, 0.5], ["Pd", "4i", 0, 0.42, 0], ["Pd", "4j", 0, 0.0809, 0.5], ["Pd", "4j", 0, 0.2834, 0.5], ["P", "4j", 0, 0.3704, 0.5]], "relaxed_in": "r²SCAN", "starting_structure": "a calculated one from the Alexandria database"}, "ground_state": {"method": "r²SCAN", "program": "our DFT code", "energy_above_hull_meV_per_atom": 73, "magnetic_order": "none"}, "notes_on_the_results": {"notes": ["Within 1.5 eV of the Fermi level the density of states, per eV and atom and averaged over about 0.1 eV, is highest (0.81) at the lower end of that range. Within 1.5 eV of the Fermi level it is lowest (0.28) at +0.80 eV."]}, "run_times": {"this_property": ["Our DFT code, r²SCAN single point with density of states (12 atoms, 9×9×9 k-mesh, 17×17×17 k-mesh for the density of states): 58 s on 16 vCPUs (AMD EPYC)."]}}